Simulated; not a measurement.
{"formula": "C9H9N3O6RbS2V", "space_group": "P-1", "property": "band gap", "method": {"name": "HSE06, without phonons or spin–orbit coupling, but for the values that name the coupling", "program": "dft", "known_error": "In our tests on 25 oxides of early transition metals to which it gave 2 to 4 eV, HSE06 missed the measured gap, mostly an edge of absorption, by 0.4 eV on average, and was usually too wide."}, "notes": ["HSE06's band edges were sought on its k-mesh, at points where the ground state's bands lie at or near their edges, and where its own levels pointed to a narrower gap. So a place that symmetry doesn't fix is usually taken from those bands, and is only rough.", "Coordinates of k are in the reciprocal axes of the conventional cell."], "values": {"band_gap_eV": 2.71, "gap_type": "direct", "valence_top_at": "near k = (0.49, −0.16, 0.13)", "conduction_bottom_at": "near k = (0.49, −0.16, 0.13)", "least_direct_gap_eV": 2.71, "band_gap_with_spin_orbit_eV": 2.71}, "structure": {"cell": {"a": 7.368, "b": 8.261, "c": 12.437, "alpha": 92.29, "beta": 91.66, "gamma": 107.65}, "sites": [["Rb", "2i", 0.1938, 0.3628, 0.4384], ["V", "2i", 0.3285, 0.1685, 0.2093], ["C", "2i", 0.0984, 0.7848, 0.237], ["C", "2i", 0.1386, 0.537, 0.8179], ["C", "2i", 0.1954, 0.9499, 0.9931], ["C", "2i", 0.2816, 0.0808, 0.8222], ["C", "2i", 0.3074, 0.0878, 0.9343], ["C", "2i", 0.3944, 0.211, 0.7643], ["C", "2i", 0.4361, 0.644, 0.0756], ["C", "2i", 0.4502, 0.2279, 0.9865], ["C", "2i", 0.4643, 0.6511, 0.1854], ["O", "2i", 0.1539, 0.2489, 0.2049], ["O", "2i", 0.217, 0.6985, 0.5538], ["O", "2i", 0.2392, 0.0892, 0.604], ["O", "2i", 0.4716, 0.3235, 0.5998], ["O", "2i", 0.4816, 0.2728, 0.3062], ["O", "2i", 0.4816, 0.2394, 0.0905], ["N", "2i", 0.0874, 0.7936, 0.1332], ["N", "2i", 0.1995, 0.9454, 0.0977], ["N", "2i", 0.3666, 0.2066, 0.6493], ["H", "2i", 0.0312, 0.5474, 0.8736], ["H", "2i", 0.1009, 0.8401, 0.947], ["H", "2i", 0.173, 0.9754, 0.7811], ["H", "2i", 0.2095, 0.6595, 0.7855], ["H", "2i", 0.2443, 0.4882, 0.8562], ["H", "2i", 0.2553, 0.7928, 0.5072], ["H", "2i", 0.3285, 0.7148, 0.6033], ["H", "2i", 0.3262, 0.5396, 0.0351], ["H", "2i", 0.379, 0.5514, 0.2327], ["S", "2i", 0.0267, 0.4, 0.7036], ["S", "2i", 0.2379, 0.9427, 0.3264]], "relaxed_in": "r²SCAN+rVV10", "starting_structure": "a measured one from the Crystallography Open Database"}, "ground_state": {"method": "r²SCAN+rVV10", "program": "dft", "energy_above_hull_meV_per_atom": 316, "band_gap_eV": 1.96, "magnetic_order": "none"}, "notes_on_the_results": {"notes": ["The valence bands are as high at the zone-boundary point k = (0.5, 0, −0.5), to within 0.01 eV.", "The conduction bands are as low at the zone-boundary point k = (0.5, 0, 0), to within 0.01 eV.", "Spin–orbit coupling doesn't change the gap in r²SCAN on this structure, and so is taken not to change HSE06's."]}, "run_times": {"this_property": ["HSE06 single point with band energies (62 atoms, 12 k-points, bands at 7 k-points): 48 s on 32 vCPUs (AMD EPYC).", "r²SCAN single point, 2 runs (62 atoms): 14 s (18 k-points) and 26 s (60 k-points) on 16 vCPUs (AMD EPYC).", "r²SCAN single point with band energies, 3 runs (62 atoms, 18 k-points): from 16 s (bands at 15 k-points) to 31 s (bands at 66 k-points) on 16 vCPUs (AMD EPYC), summing to 74 s.", "r²SCAN+SOC single point with band energies (62 atoms, 18 k-points, with a search for the band edges over many further k-points): 40 s on 16 vCPUs (AMD EPYC).", "Together these used 67 vCPU-minutes.", "Of these, the runs added for a study of the band edges with spin–orbit coupling (methods run: r²SCAN, r²SCAN+SOC) used 41 vCPU-minutes.", "A calculation may also rest on runs that weren't added for it."]}}